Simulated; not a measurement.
{"formula": "AgCuP2S6", "space_group": "C2/c", "property": "effective masses", "method": {"name": "r²SCAN without spin–orbit coupling or phonons, as the bare bands' conductivity masses, averaged over each edge's carriers at 300 K", "program": "The DFT code and BoltzTraP2 26.3.1", "known_error": "In our tests against HSE06 with spin–orbit coupling, r²SCAN's mean masses were 8% off for the electrons of 12 semiconductors and 13% off for the holes of nine, which were mostly too light."}, "notes": ["A carrier's mass is the harmonic mean over directions.", "The distance to the next band is the least at one k-point, among the states within 0.1 eV of the edge.", "Coordinates of k are in the reciprocal axes of the conventional cell.", "The remaining notes are on the crystal's structure and ground state.", "r²SCAN puts Cu's and Ag's filled d levels too high, so such a compound's gap is typically 0.6 to 1.1 eV too narrow, and can close."], "structure": {"cell": {"a": 12.747, "b": 12.414, "c": 5.905, "beta": 115.13}, "sites": [["Ag", "4e", 0, 0.2216, 0.25], ["Cu", "4e", 0, 0.7763, 0.25], ["P", "8f", 0.2232, 0.4172, 0.2381], ["S", "8f", 0.1054, 0.0808, 0.6302], ["S", "8f", 0.1512, 0.2711, 0.1089], ["S", "8f", 0.149, 0.4473, 0.5004]], "relaxed_in": "r²SCAN", "starting_structure": "a calculated one from the Alexandria database"}, "values": {"electron_mass_mₑ": 1.6, "electron_masses_by_direction_mₑ": {"at 2° from c": 1.0, "at 2° from the normal to the bc plane": 2.0, "along b": 2.8}, "electron_density_of_states_mass_mₑ": 3.5, "effective_density_of_conduction_states_at_300_K_per_cm3": 1.6e+20, "conduction_bottom_at": "near k = (0.16, 0, −0.22)", "distance_to_the_next_conduction_band_eV": 0.0, "hole_mass_mₑ": 2.2, "hole_masses_by_direction_mₑ": {"at 19° from the normal to the bc plane": 1.1, "at 19° from c": 3.1, "along b": 6.8}, "hole_density_of_states_mass_mₑ": 4.6, "effective_density_of_valence_states_at_300_K_per_cm3": 2.5e+20, "valence_top_at": "near k = (0.57, 0.05, −0.37)", "distance_to_the_next_valence_band_eV": 0.0}, "ground_state": {"method": "r²SCAN", "program": "dft", "energy_above_hull_meV_per_atom": 88, "magnetic_order": "none"}, "run_times": {"this_property": ["r²SCAN single point with band energies, 6 runs (20 atoms, 24 k-points): from 12 s (bands at 46 k-points) to 39 s (bands at 320 k-points) on 16 vCPUs (AMD EPYC), summing to 2.4 min.", "r²SCAN single point with band energies (20 atoms, 24 k-points, bands at 2 k-points): 17 s on 4 vCPUs (AMD EPYC).", "BoltzTraP2, band interpolation and Boltzmann transport (20 atoms, 9 bands, 783 irreducible k-points): 22 s on 4 vCPUs (AMD EPYC).", "Together these used 40 vCPU-minutes."]}}